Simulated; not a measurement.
{"formula": "AgAu3Zn5", "space_group": "P6_3/mcm", "property": "optical response and colour of a metal", "method": {"name": "r²SCAN", "program": "dft", "known_error": "In our tests on 21 metals, its reflectance near 633 nm missed the measured one by 4 percentage points in the median, but by 19 to 28 in copper, TiN and AuAl₂, and in an earlier test by 38 in VN."}, "notes": ["The spectrum is that of independent particles, without local fields or spin–orbit coupling. The free electrons' damping isn't calculated, but taken as 0.1 eV. The transitions between bands are smeared by 0.1 eV, and their lifetimes, which would smooth peaks and dips, are left out.", "A reflectance is a flat surface's at normal incidence, and the colour is that of its mirror reflection in daylight. They and ε are means over polarisations. The film is free-standing and has that mean ε, and the sunlight is AM1.5G. The sphere is far smaller than the wavelength, and a value for a range is a mean over photon energy.", "r²SCAN puts the filled d bands of Au too high, so any transitions from them begin too low, in a true metal by some tenths of an eV.", "The lowest plasmon is taken as the first energy at which ε₁ rises through zero with an ε₂ under 2, or under 5 if that zero is sharp. The strongest peak of energy loss can lie far higher. Over 8 eV ε₁ often grazes zero, so the plasmon can be many eV wide, and another zero could have counted. Its energy hasn't been tested against measurement."], "structure": {"cell": {"a": 7.746, "c": 5.424}, "sites": [["Ag", "2b", 0, 0, 0], ["Au", "6g", 0.3638, 0, 0.25], ["Zn", "4d", "1/3", "2/3", 0], ["Zn", "6g", 0.6937, 0, 0.25]], "relaxed_in": "r²SCAN", "starting_structure": "a calculated one from the Alexandria database"}, "values": {"unscreened_plasma_energy_of_free_electrons_eV": 6.39, "polarisation_of_plasmon_and_onset": "none, as they are those of the mean ε", "lowest_plasmon_eV": 11.12, "interband_onset_eV": null, "reflectance_percent": {"450 nm": 75, "550 nm": 78, "633 nm": 80, "650 nm": 80}, "permittivity_at_633_nm": {"ε1": -24, "ε2": 18}, "interband_ε2": {"0.5 eV": 186, "0.75 eV": 88, "1 eV": 58, "1.25 eV": 41, "1.5 eV": 33, "2 eV": 16, "3 eV": 7.7, "5 eV": 3.1}, "plasmonic_quality_−ε1/ε2_at_633_nm": 1.4, "colour_CIELAB": {"L*": 91, "a*": 0, "b*": 2, "C*": 2}, "sunlight_absorbed_by_an_opaque_piece_percent": 19, "daylight_through_a_10_nm_film_percent": 20, "width_of_hyperbolic_range_eV": 0.0, "absorption_of_a_small_sphere_in_water_um2_per_um3": {"400 to 700 nm": 11, "700 to 1350 nm": 2.0}, "mean_interband_ε2_from_800_to_2500_nm": 73}, "ground_state": {"method": "r²SCAN", "program": "dft", "energy_above_hull_meV_per_atom": 10, "magnetic_order": "none"}, "notes_on_the_results": {"notes": ["The mean ε₁ first rises through zero at 6.89 eV, but with an ε₂ of 2.6 that is too damped to count as a plasmon. With such a loss a zero counts only if its width is under a fifth of its energy, and this one's width is 5.38 eV. The lowest zero that is sharp, or has little loss, is the plasmon at 11.12 eV.", "The mean ε₂ of the transitions between bands is already over 1 at 0.3 eV, the lowest energy that is looked at, so no onset is given. A clear window, in which it stays under 1 just above the plasmon, is looked for only where the plasmon lies under 5 eV.", "At 633 nm, depending on the polarisation, it reflects 77% across c and 86% along c, a contrast of 9 points.", "The absorption of a small sphere of it in water has no strong, clear peak between 0.5 and 5 eV, but rises to 156 μm² per μm³ by 5 eV. The sphere's plasmon needs ε₁ near −3.5 and a small ε₂.", "From 6.84 eV to 6.93 eV, ε₁ is negative for one polarisation and positive for another. But to count as hyperbolic it has to be larger in size than ε₂ in both, and no such range is 0.05 eV wide. Within that stretch it comes nearest at 6.88 eV, where ε is −0.05 + 2.6i across c and 0.06 + 2.6i along c."]}, "run_times": {"this_property": ["r²SCAN single point with independent-particle optics (18 atoms, 288 k-points, 223 bands, k·p interpolation between the k-points): 2.7 min on 4 vCPUs (AMD EPYC)."]}}